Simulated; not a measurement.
{"formula": "Na2Mg(CO3)2", "space_group": "R-3", "property": "the elastic constants, and the bulk, shear and Young's moduli", "method": {"name": "small strains, starting from the crystal as relaxed in r²SCAN+D3", "program": "our DFT code", "run_in": "r²SCAN+D3", "as_run": ["Our DFT code strained the relaxed crystal, in r²SCAN+D3."], "by_quantity": ["bulk modulus: r²SCAN+D3, Hill's mean"], "in_general": "The cell is strained slightly along each independent direction, its atoms are relaxed, and the elastic constants are read from the stresses, in the ground state's own method and magnetic order. The moduli are Hill's means for a dense polycrystal at 0 K. They say how a perfect crystal gives at first, and nothing of when it yields or breaks. Our DFT code, VASP or ABINIT gives the forces and stresses, and our own scripts fit the constants to them. Outside our DFT code they also relax the atoms, and they correct VASP's stress for its cutoff."}, "notes": ["Our DFT code strained the relaxed crystal, in r²SCAN+D3."], "caution": "Some of these results are doubtful; see the notes after them.", "values": {"bulk_modulus_in_GPa": 81, "shear_modulus_in_GPa": 43, "Young's_modulus_in_GPa": 110}, "structure": {"cell": {"a": 4.911, "c": 16.118}, "sites": [["Na", "6c", 0, 0, 0.1972], ["Mg", "3a", 0, 0, 0], ["C", "6c", 0, 0, 0.4098], ["O", "18f", 0.0429, 0.4492, 0.2555]], "relaxed_in": "r²SCAN+D3", "starting_structure": "a measured one from the Crystallography Open Database"}, "notes_on_the_results": {"notes": ["Elastic constants in GPa (atoms relaxed under strains of about 1%, x along a and y in the plane of a and b): C₁₁ = 193, C₁₂ = 51.3, C₁₃ = 38.0, C₃₃ = 113, C₄₄ = 27.0, C₁₄ = −13.5, C₁₅ = 6.4.", "A polycrystal, by Hill's mean: bulk modulus 80.6 GPa, shear modulus 43.2 GPa, Young's modulus 110 GPa, Poisson's ratio 0.27. The crystal is so anisotropic that the mean is only a rough guide, since Reuss's and Voigt's bounds put the shear modulus between 36.7 and 49.7 GPa."]}, "run_times": {"this_calculation": ["Our DFT code, r²SCAN+D3 relaxation in a fixed cell for the elastic constants, 5 runs (11 atoms, 196 k-points): from 4 s (1 step) to 19 s (6 steps) on 16 vCPUs (AMD EPYC), summing to 47 s."]}}